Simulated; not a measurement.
{"formula": "CsRbHgF6", "space_group": "P3m1", "property": "orbital make-up of the electronic states", "method": {"name": "r²SCAN, with Löwdin's projections of the states", "program": "our DFT code", "known_error": "In our tests on 61 crystals, our DFT code and VASP agreed within 0.05 eV on a centre and 1 point on a share nine times in ten, but another choice of orbitals often changes a share by 10 to 60% of itself, and typically moves a centre by 0.1 eV, or by 0.3 for an early metal's d and 0.7 for a metal's p."}, "notes": ["Our DFT code projects the states on free atoms' orbitals, made orthogonal by Löwdin's method, and our own script averages over energy, so counts and shares are approximate.", "A shell's centre is the mean energy of the middle 80% of its filled states, over all its element's atoms, and its marks are the means around their 10% and 90% points. Its count includes its share of the bonds, so a formally empty shell has one too.", "What a shell has below the lowest energy that is counted, as in the 2s bands of N, O and F, is left out, so its count can be short.", "The shares of the highest filled and the lowest empty state are means over any states that are degenerate with them. Those within 0.3 eV can differ, since a flatter band nearby can outweigh that state.", "The rest of the states lies in shells that aren't named, such as most elements' outer s, or in no orbital, as between the atoms. Most metals' empty p shells aren't projected on, so their neighbours' counts and shares take in part of that weight.", "The empty d shell of Cs isn't projected on, so the other atoms' shares take in part of that weight.", "These states are calculated without spin–orbit coupling, which would split Cs 5p, Hg 5d and Rb 4p.", "The remaining notes are on the crystal's structure and ground state.", "The gap of a halide in r²SCAN is typically 25 to 35% too narrow, by our tests.", "r²SCAN can choose the wrong magnetic order, or give one to a crystal that really has none."], "structure": {"cell": {"a": 6.241, "c": 4.905}, "sites": [["Cs", "1a", 0, 0, 0], ["Rb", "1b", "1/3", "2/3", 0.4285], ["Hg", "1c", "2/3", "1/3", 0.7125], ["F", "3d", 0.5017, 0.4983, 0.9326], ["F", "3d", 0.828, 0.172, 0.4818]], "relaxed_in": "r²SCAN", "starting_structure": "a calculated one from the Alexandria database"}, "values": {"filled_shells": {"Cs 5p": {"electrons_per_atom": 5.9, "centre_eV": -4.35, "lower_mark_eV": -4.8, "upper_mark_eV": -2.8}, "Rb 4p": {"electrons_per_atom": 6.0, "centre_eV": -7.3, "lower_mark_eV": -7.4, "upper_mark_eV": -7.1}, "Hg 5d": {"electrons_per_atom": 9.3, "centre_eV": -5.5, "lower_mark_eV": -6.6, "upper_mark_eV": -1.8}, "F 2p": {"electrons_per_atom": 5.6, "centre_eV": -1.67, "lower_mark_eV": -4.3, "upper_mark_eV": -0.8}}, "shares_within_0.3_eV_of_the_valence_band_top_percent": {"F 2p": 70, "Hg 5d": 28, "the rest": 2}, "shares_within_0.3_eV_of_the_conduction_band_bottom_percent": {"F 2p": 70, "Hg 5d": 28, "the rest": 2}, "shares_of_the_highest_filled_state_percent": {"F 2p": 71, "Hg 5d": 27, "the rest": 1}, "shares_of_the_lowest_empty_state_percent": {"F 2p": 69, "Hg 5d": 28, "the rest": 3}}, "ground_state": {"method": "r²SCAN", "program": "our DFT code", "energy_above_hull_meV_per_atom": 2, "magnetic_order": "antiferromagnetic"}, "notes_on_the_results": {"notes": ["Energies are from the valence-band top, and states are counted down to −12 eV, or −17 for Cs 5p, Rb 4p and Hg 5d. A shell may have gaps between its marks, so its centre is a mean and needn't be a level. Weight in a distant band can pull a mark far out, and the centre too.", "The highest energy at which Cs 5p holds most of the states is −4.16 eV, and the next band begins 0.20 eV above that. The highest energy at which Rb 4p holds most of the states is −7.21 eV, and the next band begins 0.40 eV above that."]}, "run_times": {"this_property": ["Our DFT code, r²SCAN single point with density of states (18 atoms, 5×5×5 k-mesh, 11×11×11 k-mesh for the density of states, spin-polarised): 6.5 min on 16 vCPUs (Intel Xeon)."]}}